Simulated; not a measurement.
{"formula": "Co3Al9Si", "space_group": "P6_3/mmc", "property": "electric field gradients and quadrupole couplings", "method": {"name": "r²SCAN", "program": "dft", "known_error": "In our tests on 74 crystals, 83 quadrupole couplings of various elements lay typically 10% from the measured ones, and within 25% four times in five, though small ones can be far off."}, "notes": ["The gradients are for atoms at rest. Vzz is the tensor's principal value of largest size. A coupling is the size of eQVzz/h, for the isotope's tabulated quadrupole moment Q (Stone, IAEA, INDC(NDS)-0833, 2021). A site's number counts its element's sites in the structure's order.", "The remaining notes are on the crystal's structure and ground state.", "r²SCAN puts the magnetic metals Cr, Fe and Co too low in energy beside many of their compounds, so one that has been made can seem unstable, most of all where that element is among its competing phases."], "caution": "Some of these results are doubtful; see the notes after them.", "values": {"sites": {"Co": {"Vzz_1e21_V_per_m2": -0.98, "asymmetry": 0.7, "isotope": "59Co", "quadrupole_coupling_size_MHz": 9.94, "highest_NQR_line_MHz": 2.02}, "Al1": {"Vzz_1e21_V_per_m2": -3.57, "asymmetry": 0.26, "Vzz_axis": "at right angles to c (towards a neighbouring Co)", "isotope": "27Al", "quadrupole_coupling_size_MHz": 12.6, "highest_NQR_line_MHz": 3.74}, "Al2": {"Vzz_1e21_V_per_m2": -0.72, "asymmetry": 0.17, "Vzz_axis": "towards a neighbouring Al", "isotope": "27Al", "quadrupole_coupling_size_MHz": 2.56, "highest_NQR_line_MHz": 0.765}, "Si": {"Vzz_1e21_V_per_m2": -3.44, "asymmetry": 0.0}}}, "structure": {"cell": {"a": 7.39, "c": 7.389}, "sites": [["Co", "6h", 0.1209, 0.2418, 0.25], ["Al", "6h", 0.4594, 0.9188, 0.25], ["Al", "12k", 0.2021, 0.4042, 0.5625], ["Si", "2a", 0, 0, 0]], "relaxed_in": "r²SCAN", "starting_structure": "a guess, made by putting other elements into another crystal's structure, and relaxing or resizing it with learned potentials"}, "ground_state": {"method": "r²SCAN", "program": "dft", "energy_above_hull_meV_per_atom": 8, "magnetic_order": "none"}, "notes_on_the_results": {"notes": ["By Löwdin's projections, Al1's p orbital along the axis of Vzz holds 0.84 electrons, and the two across it 0.69 each on average; Al2's p orbital along the axis of Vzz holds 0.76 electrons, and the two across it 0.72 each on average. These counts move charge from anions to cations, so they compare only between sites with like neighbours, and to about 0.03 electron. In our tests an imbalance of under 0.2 electron followed the gradient poorly.", "At Co and Si, a coarser mesh of k-points may change the gradient by up to a quarter, or by 0.04 × 10²¹ V/m² where it is small."]}, "run_times": {"this_property": ["r²SCAN single point with electric field gradients, 2 runs (26 atoms): 6 s (6×6×6 k-mesh) and 8 s (7×7×7 k-mesh) on 16 vCPUs (AMD EPYC).", "r²SCAN single point (26 atoms, 7×7×7 k-mesh): 13 s on 16 vCPUs (AMD EPYC).", "Together these used 7.2 vCPU-minutes."]}}